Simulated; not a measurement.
{"formula": "RuAs2", "space_group": "Pnnm", "property": "relaxed structure and ground state", "method": {"name": "RPBE", "program": "dft", "in_general": "The crystal is relaxed with density functional theory in a plane-wave PAW code, using RPBE, a GGA functional, with spin. DFT starts from a learned potential's guess (PET-MAD or PET-OMat) where that lies near the starting structure, and from the starting structure too where the guess goes far. A few collinear magnetic orders are tried wherever a moment survives, and the relaxation keeps the starting symmetry unless such an order lowers it. All this is at 0 K, for perfectly ordered crystals, without zero-point energy, spin–orbit coupling, a Hubbard U or long-range dispersion forces."}, "structure": {"cell": {"a": 5.51, "b": 6.274, "c": 3.03}, "sites": [["Ru", "2a", 0, 0, 0], ["As", "4g", 0.1711, 0.3656, 0]], "relaxed_in": "RPBE", "starting_structure": "a measured one from the Crystallography Open Database", "before_relaxation": {"space_group": "Pnnm", "cell": {"a": 5.428, "b": 6.183, "c": 2.968}, "sites": [["Ru", "2a", 0, 0, 0], ["As", "4g", 0.17, 0.3666, 0]]}}, "values": {"volume_Å3_per_atom": 17.46, "density_g_per_cm3": 7.96, "formation_energy_eV_per_atom": -0.308, "band_gap_eV": 0.46, "least_direct_gap_eV": 0.77, "magnetic_order": "none"}, "measured": ["Measured at an unlisted temperature: a = 5.428 Å, b = 6.183 Å and c = 2.968 Å (Acta Chemica Scandinavica A 31, 253, 1977; COD 9009914). The relaxed volume is 5.2% larger. In the measured cell, the relaxed fractional coordinates put every atom within 0.01 Å of its measured place."], "notes_on_the_results": {"notes": ["Relaxed RuAs₂: space group Pnnm, 6 atoms in the primitive cell, 17.46 Å³ per atom, 7.96 g/cm³", "Neighbours: Ru has 6 As (2 at 2.48 and 4 at 2.51 Å) and 2 Ru at 3.03 Å [RuAs₆ octahedron, angles 74 to 106°]. As has 3 Ru (1 at 2.48 and 2 at 2.51 Å) and 1 As at 2.53 Å.", "Formation energy: −0.308 eV per atom, from hcp Ru (space group P6_3/mmc) and grey As (space group R-3m).", "Magnetism: no moments survive from a start with parallel spins.", "Band gap (RPBE): 0.46 eV, indirect, from a point near k = (0.5, 0.5, 0.16) to a point near k = (0, 0, 0.25). The least direct gap is 0.77 eV, at a point near k = (0, 0.25, 0.26). Here k is in the reciprocal axes of the conventional cell."]}, "run_times": {"this_calculation": ["RPBE single point, 3 runs (6 atoms): from 4 s (384 k-points) to 5 s (360 k-points) on 4 vCPUs (AMD EPYC), summing to 14 s.", "RPBE relaxation (6 atoms, 168 k-points, 6 steps): 6 s on 4 vCPUs (AMD EPYC).", "RPBE single point with band energies, 5 runs (6 atoms, 216 k-points): from 4 s (bands at 20 k-points) to 8 s (bands at 206 k-points) on 4 vCPUs (AMD EPYC), summing to 27 s.", "Together these used 3.1 vCPU-minutes."]}}